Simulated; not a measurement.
{"formula": "Zr2ON2", "space_group": "P1", "property": "band gap", "method": {"name": "HSE06, without phonons or spin–orbit coupling, but for the values that name the coupling", "program": "dft", "known_error": "In our tests on 150 semiconductors to which it gave 1 to 4 eV, HSE06 missed the measured gap by 0.3 eV on average, and was up to about 1 eV too narrow in ionic ones."}, "notes": ["HSE06's band edges were sought on its k-mesh, at points where the ground state's bands lie at or near their edges, and where its own levels pointed to a narrower gap. So a place that symmetry doesn't fix is usually taken from those bands, and is only rough.", "Coordinates of k are in the reciprocal axes of the conventional cell."], "structure": {"cell": {"a": 8.776, "b": 8.785, "c": 8.794, "alpha": 109.49, "beta": 109.44, "gamma": 109.38}, "sites": [["Zr", "1a", 0, 0, 0], ["Zr", "1a", 0.0001, 0.4952, 0.5037], ["Zr", "1a", 0.0305, 0.2351, 0.7138], ["Zr", "1a", 0.2137, 0.4515, 0.1718], ["Zr", "1a", 0.2412, 0.6901, 0.9569], ["Zr", "1a", 0.2663, 0.2159, 0.4764], ["Zr", "1a", 0.2871, 0.9577, 0.7471], ["Zr", "1a", 0.4656, 0.1802, 0.2175], ["Zr", "1a", 0.4935, 0.4168, 0.9267], ["Zr", "1a", 0.4975, 0.9235, 0.4316], ["Zr", "1a", 0.53, 0.7405, 0.719], ["Zr", "1a", 0.7133, 0.4504, 0.6694], ["Zr", "1a", 0.737, 0.1908, 0.9545], ["Zr", "1a", 0.7553, 0.708, 0.4541], ["Zr", "1a", 0.7787, 0.9492, 0.2456], ["Zr", "1a", 0.9691, 0.6726, 0.2183], ["O", "1a", 0.0079, 0.2385, 0.443], ["O", "1a", 0.0199, 0.9345, 0.2267], ["O", "1a", 0.2001, 0.9301, 0.9525], ["O", "1a", 0.4774, 0.6574, 0.4335], ["O", "1a", 0.5203, 0.9455, 0.1857], ["O", "1a", 0.7665, 0.4451, 0.9338], ["O", "1a", 0.7998, 0.7444, 0.7366], ["O", "1a", 0.9848, 0.432, 0.2344], ["N", "1a", 0.0195, 0.7467, 0.4922], ["N", "1a", 0.2162, 0.7189, 0.2044], ["N", "1a", 0.232, 0.1582, 0.6851], ["N", "1a", 0.2592, 0.2488, 0.235], ["N", "1a", 0.2825, 0.6945, 0.7265], ["N", "1a", 0.2971, 0.4804, 0.9793], ["N", "1a", 0.4828, 0.4773, 0.7028], ["N", "1a", 0.4894, 0.1715, 0.4742], ["N", "1a", 0.5108, 0.9771, 0.6902], ["N", "1a", 0.5206, 0.2146, 0.0063], ["N", "1a", 0.7075, 0.6754, 0.1897], ["N", "1a", 0.7145, 0.4365, 0.421], ["N", "1a", 0.7384, 0.9655, 0.9969], ["N", "1a", 0.777, 0.9765, 0.5022], ["N", "1a", 0.9772, 0.1947, 0.9209], ["N", "1a", 0.9775, 0.4662, 0.7359]], "relaxed_in": "r²SCAN", "starting_structure": "a calculated one from the Materials Project"}, "values": {"band_gap_eV": 2.8, "gap_type": "indirect", "valence_top_at": "near k = (0.35, −0.29, 0.28)", "conduction_bottom_at": "Γ", "least_direct_gap_eV": 2.87, "least_direct_gap_at": "Γ", "band_gap_with_spin_orbit_eV": 2.8}, "ground_state": {"method": "r²SCAN", "program": "dft", "energy_above_hull_meV_per_atom": 0, "band_gap_eV": 2.1, "magnetic_order": "none"}, "notes_on_the_results": {"notes": ["Spin–orbit coupling doesn't change the gap in r²SCAN on this structure, and so is taken not to change HSE06's."]}, "run_times": {"this_property": ["HSE06 single point with band energies (40 atoms, 3×3×3 k-mesh, bands at 8 k-points): 92 s on 32 vCPUs (AMD EPYC).", "r²SCAN+SOC single point with band energies (40 atoms, 3×3×3 k-mesh, with a search for the band edges over many further k-points): 4.5 min on 16 vCPUs (AMD EPYC).", "Together these used 2.0 vCPU-hours.", "Of these, the runs added for a study of the band edges with spin–orbit coupling (methods run: r²SCAN+SOC) used 71 vCPU-minutes.", "A calculation may also rest on runs that weren't added for it."]}}